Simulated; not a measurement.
{"property": "core-level binding energies and their shifts (XPS)", "surface": "bare monoclinic ZrO₂(-111)", "species": "MoO2Cl2 (dichlorodioxomolybdenum), adsorbed whole. Its Mo is bonded to 2 O of the surface; 1 of its O is bonded to 1 Zr of the surface; 2 of its Cl are each bonded to 1 Zr of the surface.", "structure_from": "r²SCAN+rVV10 in our DFT code relaxed it, after a search with a learned potential. It's the lowest structure found in which the adsorbate stays whole, but the search also met a lower product of a reaction. In that functional it lies at -2.96 eV from the clean slab and the free adsorbate.", "series": ["Core levels after adsorption of compounds of Mo on bare monoclinic ZrO₂(-111), changing the ligands", "Core levels after adsorption of MoO2Cl2 on bare oxides, changing the oxide", "Core levels after adsorption of MoO2Cl2 on monoclinic ZrO₂(-111), changing how the surface is ended"], "slab": "The slab was cut from the bulk crystal, with 3 trilayers, of which the lowest is held. Its back is bare and relaxed. Here its cell has 74 O, 36 Zr, Mo and 2 Cl in all, on 1.33 nm², which makes 0.75 of the added species per nm².", "definition": "A binding energy is the energy that takes one electron out of that atom's core shell, with the other electrons relaxed and the nuclei held, as in the main line of an X-ray photoelectron spectrum (XPS). It counts from the clean face's vacuum level, with the substrate's own lines held where they are on the clean face, as spectra are aligned in practice. A measured spectrum counts from the sample's Fermi level, and so lies several eV lower, so it's the distances between the lines here, the substrate's included, that compare with one. A shift is this line less the other, so that a positive one is a higher binding energy. Its initial-state part is the change in the depth of the shell's Kohn–Sham level without a hole, and its final-state part is the rest, which is negative where the hole is better screened. Satellites, multiplets and vibrations are left out.", "method": "Plane-wave PAW DFT in VASP 6.6.1, in r²SCAN, HSE06 and PBEsol, all on that one structure, with a cutoff of 450 eV, real-space projectors, Gaussian smearing of 0.05 eV, the Γ point, and the Coulomb kernel cut off across the vacuum. The PAW files are O, Zr_sv, Mo_sv and Cl_GW. Each energy is the difference of two self-consistent total energies, with and without the hole (ΔSCF). The hole is spherical and has no spin, and the rest of the core is frozen. The runs have no spin. The electron leaves the slab. Our own classical correction turns the thin slab, with a hole in every cell, into a thick solid with one hole. It treats the hole as a charge in a layered dielectric (after Komsa and Pasquarello, Phys. Rev. Lett. 110, 095505, 2013), whose permittivity is the slab's own answer to a field in r²SCAN. With a hole the bands' fillings are held, with few or no empty bands, so VASP's warnings of too few bands and of their order are expected. The energy is minimised until a step gains under 3 meV, or for at most 16 steps (twice, if those still gain over 30), in PBEsol from the ground state's orbitals, and then in each other functional from the last one's. That aims at the state which grows out of the ground state, though where the hole pulls an empty level down, electrons can drift into it. Charges are Bader's, from critic2, and count the hole's own. They're only a rough guide to a shift, since a hole makes its atom's basin swell, and the border between two atoms of one element moves easily. So a species' gain of Bader electrons overstates what the hole draws from the slab, most of all where its atom is bonded to the surface. A bond here is a distance within about 0.4 Å of the sum of two covalent radii.", "scale": "", "known_errors": "Our lab check was on OH, water and small molecules on oxides, half of them on TiO₂. r²SCAN missed 14 measured shifts between two lines of one element in one sample by 0.30 eV on average, or 11% of their mean size (HSE06 by 0.31 eV and PBEsol by 0.29 eV), and by 1.1 at most, and had the right sign in 14 of the 14 of 0.2 eV or more. It missed 4 distances between lines of unlike elements by 0.34 eV on average, or 0.16% (HSE06 by 0.26 eV and PBEsol by 0.53 eV), and by 0.5 at most. That met our own marks. It had no case like this one, with such a species on this sort of substrate, so these values' errors may be larger. A transition metal's own line in a compound is less sure: r²SCAN missed 6 measured shifts of Ti, Cr, Fe and Co between gases by 0.45 eV on average, or 18% (HSE06 by 0.30 eV). The scale of Mo and Zr is set in a metallic crystal, and carries over to other materials less well. On such scales r²SCAN's binding energies of gases were off from measurements by -0.1 to +0.1 eV for Sn, -1.2 to -0.3 eV for Ti, -1.1 to -0.3 eV for Cr, +0.3 to +0.4 eV for Fe and +0.2 to +0.9 eV for Co (at most 0.3%), and no other element was tested. A distance between such a line and another element's has that error too, and shifts between like compounds should be surer. On the molecules by which we chose the PAW files, r²SCAN's shifts differed on average from those of all-electron PySCF, whose whole core relaxes, by 0.17 eV for Mo (3%; 4 molecules; 0.04 eV in the final-state part alone), 0.09 eV for Cl (3%; 7 molecules; 0.03 eV in the final-state part alone), 0.03 eV for O (2%; 8 molecules; 0.05 eV in the final-state part alone) and 0.05 eV for Zr (2%; 4 molecules; 0.05 eV in the final-state part alone). In tests on a few insulators and semiconductors, a line moved by 0.03 eV on average and 0.16 at most with the holes twice as far apart, at the same coverage (21 holes, in PBEsol); by 0.03 eV on average and 0.10 at most with a thicker slab (9 holes, in PBEsol); by 0.01 eV on average and 0.08 at most with a finer k-mesh (15 holes, in PBEsol); by 0.03 eV on average and 0.13 at most with a cutoff of 600 eV and exact projectors (9 holes, in r²SCAN). Between our thin slabs of one compound, the distance of the substrate's own lines from each other varies by up to about 0.4 eV (0.7 in SrTiO₃). No shift of a surface species from a free molecule was checked against measurements, and such a one also has the error of the face's vacuum level. The lines are for this coverage, and include the field of the species in the other cells. In three PBEsol tests outside metals, a quarter of the coverage moved a line by 0.14 to 0.37 eV, or 14 to 27% of the species' change to the vacuum level. A line also depends on its structure: bonds 0.02 Å shorter moved one molecule's Hf 4f by 0.22 eV.", "substrate": {"about": "Its own lines are of a hole on one atom near the clean slab's middle, which is only 4 Å under its outermost atoms, moved by their initial-state shifts to the mean of that element's atoms there.", "binding_energy_eV": {"Zr 3d5/2": {"r²SCAN": 186.73, "HSE06": 186.76, "PBEsol": 186.43}, "O 1s": {"r²SCAN": 535.15, "HSE06": 535.18, "PBEsol": 535.34}}, "standard_deviation_of_those_atoms'_levels_in_r²SCAN_eV": {"Zr": 0.09, "O": 0.29}, "electronic_permittivity_in_the_slab's_middle_in_r²SCAN": 4.9, "change_of_the_vacuum_level_from_the_clean_face's_in_r²SCAN_eV": 0.82}, "lines": [{"line": "Mo 3d5/2", "atom": "Mo1", "which_is": "Mo in MoO2Cl2, bonded to 2 O and 2 Cl, and to 2 O of the surface", "atoms_like_it_with_itself": 1, "bond_lengths_ang": {"O": [1.67, 1.77], "Cl": [2.48, 2.54], "surface O": [1.86, 2.41]}, "height_over_the_clean_face's_outermost_heavy_atom_ang": 1.3, "doubt": "Its energy was slow to settle, probably as electrons drifted into a level that the hole pulls down. So every functional's value may include some or all of that transfer, and a measured line may be split, or lie higher. The functionals differ by over 1 eV, which is far more than usual.", "binding_energy_eV": {"r²SCAN": 237.38, "HSE06": 238.19, "PBEsol": 236.88}, "shifts": [{"from": "free MoO2Cl2's Mo bonded to 2 O and 2 Cl", "eV": {"r²SCAN": -2.23, "HSE06": -2.08, "PBEsol": -2.26}, "initial-state_part_in_r²SCAN_eV": -0.4, "final-state_part_in_r²SCAN_eV": -1.83}], "in_r²SCAN": {"bader_charge_without_and_with_the_hole_e": [2.59, 2.27], "species'_gain_of_bader_electrons_with_the_hole": 0.55, "correction_for_the_hole's_images_already_included_eV": 2.44}}, {"line": "Cl 2p3/2", "atom": "Cl2", "which_is": "Cl in MoO2Cl2, bonded to Mo, and to Zr of the surface", "atoms_like_it_with_itself": 2, "bond_lengths_ang": {"Mo": [2.54], "surface Zr": [2.6]}, "height_over_the_clean_face's_outermost_heavy_atom_ang": 1.6, "binding_energy_eV": {"r²SCAN": 203.59, "HSE06": 203.68, "PBEsol": 203.66}, "shifts": [{"from": "free MoO2Cl2's Cl bonded to Mo", "eV": {"r²SCAN": -2.95, "HSE06": -2.91, "PBEsol": -2.91}, "initial-state_part_in_r²SCAN_eV": -1.57, "final-state_part_in_r²SCAN_eV": -1.38}], "in_r²SCAN": {"bader_charge_without_and_with_the_hole_e": [-0.61, 0.05], "species'_gain_of_bader_electrons_with_the_hole": 0.24, "correction_for_the_hole's_images_already_included_eV": 2.48}}, {"line": "O 1s", "atom": "O3", "which_is": "O in MoO2Cl2, bonded to Mo, and to Zr of the surface", "atoms_like_it_with_itself": 1, "bond_lengths_ang": {"Mo": [1.77], "surface Zr": [2.15]}, "height_over_the_clean_face's_outermost_heavy_atom_ang": 0.7, "binding_energy_eV": {"r²SCAN": 535.77, "HSE06": 535.81, "PBEsol": 535.88}, "shifts": [{"from": "the substrate's own line", "eV": {"r²SCAN": 0.62, "HSE06": 0.63, "PBEsol": 0.54}, "initial-state_part_in_r²SCAN_eV": 0.74, "final-state_part_in_r²SCAN_eV": -0.12}, {"from": "free MoO2Cl2's O bonded to Mo", "eV": {"r²SCAN": -2.63, "HSE06": -2.64, "PBEsol": -2.59}, "initial-state_part_in_r²SCAN_eV": -1.08, "final-state_part_in_r²SCAN_eV": -1.55}], "in_r²SCAN": {"bader_charge_without_and_with_the_hole_e": [-0.99, -0.66], "species'_gain_of_bader_electrons_with_the_hole": 0.35, "correction_for_the_hole's_images_already_included_eV": 2.42}}, {"line": "O 1s", "atom": "O4", "which_is": "O in MoO2Cl2, bonded to Mo", "atoms_like_it_with_itself": 1, "bond_lengths_ang": {"Mo": [1.67]}, "height_over_the_clean_face's_outermost_heavy_atom_ang": 2.8, "binding_energy_eV": {"r²SCAN": 535.91, "HSE06": 536.03, "PBEsol": 535.97}, "shifts": [{"from": "the substrate's own line", "eV": {"r²SCAN": 0.76, "HSE06": 0.85, "PBEsol": 0.63}, "initial-state_part_in_r²SCAN_eV": 0.96, "final-state_part_in_r²SCAN_eV": -0.2}, {"from": "free MoO2Cl2's O bonded to Mo", "eV": {"r²SCAN": -2.48, "HSE06": -2.41, "PBEsol": -2.5}, "initial-state_part_in_r²SCAN_eV": -0.86, "final-state_part_in_r²SCAN_eV": -1.62}], "in_r²SCAN": {"bader_charge_without_and_with_the_hole_e": [-0.74, -0.49], "species'_gain_of_bader_electrons_with_the_hole": 0.4, "correction_for_the_hole's_images_already_included_eV": 2.48}}, {"line": "Zr 3d5/2", "atom": "Zr5", "which_is": "surface Zr bonded to 6 O, and to O of the species", "atoms_like_it_with_itself": 1, "bond_lengths_ang": {"O": [2.12, 2.13, 2.14, 2.16, 2.18, 2.21], "species O": [2.15]}, "height_over_the_clean_face's_outermost_heavy_atom_ang": -1.4, "binding_energy_eV": {"r²SCAN": 186.66, "HSE06": 186.7, "PBEsol": 186.35}, "shifts": [{"from": "the substrate's own line", "eV": {"r²SCAN": -0.07, "HSE06": -0.06, "PBEsol": -0.08}, "initial-state_part_in_r²SCAN_eV": -0.12, "final-state_part_in_r²SCAN_eV": 0.05}], "in_r²SCAN": {"bader_charge_without_and_with_the_hole_e": [2.65, 2.7], "correction_for_the_hole's_images_already_included_eV": 2.21}}, {"line": "O 1s", "atom": "O6", "which_is": "surface O bonded to 3 Zr, and to Mo of the species", "atoms_like_it_with_itself": 1, "bond_lengths_ang": {"Zr": [2.13, 2.18, 2.24], "species Mo": [2.41]}, "height_over_the_clean_face's_outermost_heavy_atom_ang": -0.9, "binding_energy_eV": {"r²SCAN": 534.71, "HSE06": 534.76, "PBEsol": 534.92}, "shifts": [{"from": "the substrate's own line", "eV": {"r²SCAN": -0.43, "HSE06": -0.42, "PBEsol": -0.42}, "initial-state_part_in_r²SCAN_eV": -0.45, "final-state_part_in_r²SCAN_eV": 0.02}], "in_r²SCAN": {"bader_charge_without_and_with_the_hole_e": [-1.32, -0.83], "correction_for_the_hole's_images_already_included_eV": 2.26}}, {"line": "Zr 3d5/2", "atom": "Zr7", "which_is": "surface Zr bonded to 6 O, and to Cl of the species", "atoms_like_it_with_itself": 2, "bond_lengths_ang": {"O": [2.04, 2.08, 2.13, 2.16, 2.21, 2.42], "species Cl": [2.6]}, "height_over_the_clean_face's_outermost_heavy_atom_ang": -1.0, "binding_energy_eV": {"r²SCAN": 186.79, "HSE06": 186.84, "PBEsol": 186.46}, "shifts": [{"from": "the substrate's own line", "eV": {"r²SCAN": 0.06, "HSE06": 0.08, "PBEsol": 0.03}, "initial-state_part_in_r²SCAN_eV": 0.04, "final-state_part_in_r²SCAN_eV": 0.02}], "in_r²SCAN": {"bader_charge_without_and_with_the_hole_e": [2.62, 2.65], "range_of_the_like_atoms'_initial-state_shifts_from_this_one_eV": [0.0, 0.12], "correction_for_the_hole's_images_already_included_eV": 2.24}}, {"line": "O 1s", "atom": "O8", "which_is": "surface O bonded to 2 Zr, and to Mo of the species", "atoms_like_it_with_itself": 1, "bond_lengths_ang": {"Zr": [2.23, 2.42], "species Mo": [1.86]}, "height_over_the_clean_face's_outermost_heavy_atom_ang": 0.2, "binding_energy_eV": {"r²SCAN": 535.53, "HSE06": 535.55, "PBEsol": 535.67}, "shifts": [{"from": "the substrate's own line", "eV": {"r²SCAN": 0.38, "HSE06": 0.37, "PBEsol": 0.33}, "initial-state_part_in_r²SCAN_eV": 0.46, "final-state_part_in_r²SCAN_eV": -0.08}], "in_r²SCAN": {"bader_charge_without_and_with_the_hole_e": [-1.14, -0.74], "correction_for_the_hole's_images_already_included_eV": 2.38}}], "agreement_of_the_functionals": {"shifts_whose_sign_they_agree_on": 8, "shifts_whose_sign_they_disagree_on": 0, "other_shifts_within_0.1_eV_of_zero_in_one_or_more": 2, "their_mean_span": "0.08 eV, or 6% of the shifts' mean size"}, "clean_face's_top_atoms'_binding_energies_in_r²SCAN_eV": ["O bonded to 2 Zr, 0.0 Å deep: 534.21", "Zr bonded to 6 O, 1.4 Å deep: 186.75", "O bonded to 3 Zr, 0.4 Å deep: 534.88", "Zr bonded to 7 O, 1.4 Å deep: 186.50", "O bonded to 4 Zr, 2.1 Å deep: 535.05", "O bonded to 3 Zr, 0.9 Å deep: 534.73", "O bonded to 3 Zr, 2.5 Å deep: 534.99"], "structure": {"about": "In Å, with z along the outward normal. The atoms with lines are numbered, and the rest of the species and the slab's nearest atoms follow.", "cell_ang": [[11.97, 0.0, 0.0], [-4.981, 11.115, 0.0], [0.0, 0.0, 22.0]], "atoms": ["Mo1 0.00 0.00 0.00", "Cl2 -2.41 -0.73 0.33", "O3 1.42 0.91 -0.53", "O4 0.40 -0.47 1.55", "Zr5 1.44 1.35 -2.63", "O6 -0.60 0.72 -2.22", "Zr7 -2.04 -0.85 -2.24", "O8 -0.02 -1.51 -1.09", "Cl -1.09 2.21 0.33", "O -0.90 -1.74 -3.68", "O -3.71 -0.82 -3.47", "O 2.62 2.94 -3.42", "O 1.81 -0.66 -3.22", "O 0.25 3.12 -2.51", "O 3.49 0.94 -2.05", "O -3.03 1.04 -1.91", "O 1.01 1.27 -4.80", "O -3.04 -2.78 -1.89", "Zr 0.89 -2.62 -2.80", "Zr -1.78 2.62 -2.35", "O -1.72 2.26 -4.40", "O -0.37 -4.17 -2.29", "O 2.68 -2.67 -1.74", "Zr -4.96 -2.39 -2.73", "Zr 2.16 -0.55 -5.33", "Zr 2.32 2.90 -5.57", "Zr 4.51 2.88 -2.21", "Zr 1.47 4.81 -2.73", "Zr 3.90 -1.09 -2.46", "O 3.46 1.02 -5.48", "Zr -4.90 1.16 -2.76", "O -2.38 4.71 -1.81"]}, "run_times": ["the ground state of a slab in VASP, in PBEsol and then r²SCAN and then HSE06, with its answer to a field (113 atoms): 4,399 s on 16 vCPUs (AMD EPYC).", "a core hole of a slab in VASP, in PBEsol and then r²SCAN and then HSE06, 8 runs (113 atoms): 1,584 to 2,780 s each on 16 vCPUs (AMD EPYC, Intel Xeon)."]}